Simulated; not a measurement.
{"formula": "CmBS3", "space_group": "Pna2_1", "property": "relaxed structure and formation energy", "method": {"name": "r²SCAN", "program": "dft", "known_error": "On compounds of Pa to Cm in our tests, with or without rVV10, it missed over 50 measured formation enthalpies by 0.07 to 0.08 eV per atom and 147 volumes by 2.2% on average."}, "notes": ["DFT took every step of the relaxation. No distortion of lower symmetry was looked for, except any that an order of spins or orbitals brings, so the crystal may be unstable against one.", "The values with spin–orbit coupling rest on a further run, with no atom moved and the spins started along c. All the others leave it out. With Pa to Cm we haven't tested the coupling's effect on the formation energy against measurement, and it can differ much between functionals and between programs.", "The hull is built from a list of measured and predicted phases of these elements, in the same method. Most of those were relaxed by a learned potential and then loosely by DFT, which in a few left the potential's cell as it was.", "In our tests the cohesive energies of Th to Cm missed by up to 1 eV per atom.", "The density takes Cm's mass number as 247.", "A label such as S1 counts that element's sites, in the structure's order.", "Our list of phases has no other structure of this formula, so none was compared.", "Nearly all the compounds of Cm from which the hull is built are copies of like elements' compounds, so a missing competing phase is likelier than usual.", "Curium has no stable isotope, so this crystal is radioactive.", "The gap in r²SCAN is typically 20 to 30% too narrow, by our tests.", "r²SCAN can choose the wrong magnetic order, or give one to a crystal that really has none."], "structure": {"cell": {"a": 7.37, "b": 6.11, "c": 8.86}, "sites": [["Cm", "4a", 0.1181, 0.0595, 0], ["B", "4a", 0.1435, 0.5994, 0.1697], ["S", "4a", 0.0045, 0.3854, 0.5082], ["S", "4a", 0.174, 0.8299, 0.298], ["S", "4a", 0.207, 0.865, 0.6987]], "relaxed_in": "r²SCAN", "before_relaxation": {"source": "a guess, made by putting other elements into another crystal's structure, with its cell estimated from like compounds, by learned potentials and a fit to DFT's volumes", "space_group": "Pna2_1", "cell": {"a": 7.379, "b": 6.069, "c": 8.854}, "sites": [["Cm", "4a", 0.1175, 0.0632, 0], ["B", "4a", 0.144, 0.5992, 0.1699], ["S", "4a", 0.0037, 0.3882, 0.509], ["S", "4a", 0.1735, 0.8322, 0.2973], ["S", "4a", 0.2053, 0.8651, 0.6988]]}}, "values": {"formation_energy_eV_per_atom": -1.384, "energy_above_hull_meV_per_atom": 0, "cohesive_energy_eV_per_atom": 5.15, "band_gap_eV": 2.42, "gap_is_direct": false, "least_direct_gap_eV": 2.5, "density_g_per_cm3": 5.89, "volume_Å3_per_atom": 19.95, "magnetic_order": "antiferromagnetic", "kind_of_order_is_decided_in_this_method": true, "net_moment_μB_per_formula_unit": 0.0, "formation_energy_with_spin_orbit_eV_per_atom": -1.368, "band_gap_with_spin_orbit_eV": 2.34, "dimensions_of_bonding": 3, "is_polar": true, "nearest_neighbours_Å": {"B–S": 1.8, "Cm–S": 2.87}, "neighbours": {"Cm": "9 S (8 at 2.87 to 3.02 and 1 at 3.51 Å)", "B": "3 S (1 at 1.80, 1 at 1.82 and 1 at 1.83 Å)", "S1": "1 B at 1.80 Å and 3 Cm (1 at 2.87, 1 at 2.98 and 1 at 3.51 Å)", "S2": "1 B at 1.82 Å and 3 Cm (2 at 2.88 and 1 at 3.02 Å)", "S3": "1 B at 1.83 Å and 3 Cm (1 at 2.87, 1 at 2.99 and 1 at 3.01 Å)"}, "shortest_distances_of_other_pairs_Å": {"Cm–B": 3.19}, "lowest_mixture_of_other_formulas": [{"formula": "B2S3", "space_group": "Cm", "share_of_atoms": 0.5, "formation_energy_eV_per_atom": -0.5, "structure_is_from": "our own calculations"}, {"formula": "Cm2S3", "space_group": "Pnma", "share_of_atoms": 0.5, "formation_energy_eV_per_atom": -2.266, "structure_is_by_analogy": true}], "energy_above_that_mixture_meV_per_atom": -1}, "notes_on_the_results": {"notes": ["Through its 9 S, Cm shares faces with 2 Cm, edges with 2 Cm and 3 B, and corners with 8 Cm and 3 B. Through its 3 S, B shares edges with 3 Cm, and corners with 3 Cm.", "The formation energy is relative to antiferromagnetic distorted double hcp Cm, α-rhombohedral B and orthorhombic S₈.", "The relaxed crystal is itself among the listed phases, one built by analogy with a form of SmBS₃.", "The band gap is indirect, from the zone-boundary point k = (0, 0.5, 0.5) to a point near k = (0.39, 0.31, 0.04). The least direct gap lies at a point near k = (0.39, 0.36, 0.21). Here k is in the reciprocal axes of the conventional cell."]}, "run_times": {"relaxation_and_ground_state": ["r²SCAN single point, 7 runs (20 atoms, spin-polarised): from 28 s (24 k-points, light settings) to 77 s (24 k-points) on 4 vCPUs, summing to 6.5 min.", "r²SCAN single point, 13 runs (spin-polarised): from 15 s (40 atoms, 16 k-points, light settings) to 60 s (20 atoms, 96 k-points) on 16 vCPUs, summing to 6.7 min.", "r²SCAN relaxation (20 atoms, 24 k-points, spin-polarised, 7 steps): 50 s on 16 vCPUs (AMD EPYC).", "r²SCAN single point with band energies, 4 runs (20 atoms, spin-polarised): from 14 s (16 k-points, bands at 17 k-points) to 2.8 min (96 k-points, bands at 66 k-points) on 16 vCPUs, summing to 6.6 min.", "r²SCAN+SOC single point with band energies (20 atoms, 16 k-points, bands at 17 k-points): 98 s on 16 vCPUs (AMD EPYC).", "Together these used 4.6 vCPU-hours."]}}